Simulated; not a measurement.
{"formula": "Cs3CdCl5", "space_group": "I4/mcm", "property": "large polarons", "method": {"name": "r²SCAN+rVV10, by Fröhlich's model and Feynman's solution of it, from the band masses, the Born charges and the vibrations at Γ, with the response to a field in r²SCAN", "program": "dft", "known_error": "In our tests on six simple semiconductors and halides, the electrons' coupling lay within 20% of the value that follows from measurements in five (listed by Devreese, arXiv:cond-mat/0004497) and was half of it in CuCl (whose measured phonon we took from memory), and holes, edges of d or f bands and compounds of Pb, Bi or Po weren't tested."}, "notes": ["Masses are in electron masses, at the polar phonons' energy from each band edge, and α is the Fröhlich coupling. The model leaves out short-range forces, which can trap a carrier whatever its α.", "Here k is in the reciprocal vectors of the cell that is given.", "The remaining notes are on the crystal's structure and ground state.", "The gap of a halide in r²SCAN+rVV10 is typically 25 to 35% too narrow, by our tests."], "values": {"electron_frohlich_coupling": 5.02, "electron_polaron_binding_meV": 89, "electron_polaron_mass_m_e": 2.2, "hole_frohlich_coupling": null, "hole_polaron_binding_meV": null, "hole_polaron_mass_m_e": null, "mean_longitudinal_polar_phonon_meV": 16}, "structure": {"cell": {"a": 9.035, "c": 15.183}, "sites": [["Cs", "4a", 0, 0, 0.25], ["Cs", "8h", 0.156, 0.656, 0], ["Cd", "4b", 0, 0.5, 0.25], ["Cl", "4c", 0, 0, 0], ["Cl", "16l", 0.1532, 0.6532, 0.3479]], "relaxed_in": "r²SCAN+rVV10", "starting_structure": "a calculated one from the Materials Cloud three-dimensional crystals database, as copied in the data set Massive Atomic Diversity"}, "ground_state": {"method": "r²SCAN+rVV10", "program": "dft", "energy_above_hull_meV_per_atom": 28, "magnetic_order": "none"}, "notes_on_the_results": {"notes": ["ε∞ is 2.65 and ε₀ is 6.97, and 1/ε∞ − 1/ε₀, as a mean over directions, is 0.231. The longitudinal polar modes that screen most lie between 8 and 35 meV. One mean stands for them only roughly.", "Electrons, at Γ: the conductivity mass is 0.54, and α uses ⟨√m⟩² = 0.54. Summed over the polar modes, α is 5.02, and with a mean phonon of 17 meV the length √(ħ/2mω) is 20.7 Å. The polaron is bound by 89.4 meV, and its mass is 2.2.", "Holes, at Γ: the conductivity mass is 3.1, and α uses ⟨√m⟩² = 5.3, over 2 bands. Summed over the polar modes, α is 16.08, and with a mean phonon of 16 meV the length √(ħ/2mω) is 6.7 Å. The polaron is bound by 493 meV, and its mass is 9100. With the band's anisotropy, the coupling is taken to add to the polaron's mass as α = 20.28 would in a round band. The bands' mixing, which is left out, would make the polaron heavier. By direction and band, the masses run from about 0.97 to 33 or more, so one mass stands for them only roughly. The polaron's binding and mass are unsure, since so strongly coupled a carrier may well trap itself and hop, which a large polaron's model doesn't describe. None of these numbers for the holes counts as a value, since in r²SCAN+rVV10 another valley at the zone-boundary point k = (0.5, 0.5, 0), or a flat stretch of the band, lies within 0.05 eV of their edge, and the model leaves that out."]}, "run_times": {"this_property": ["r²SCAN+rVV10 finite-difference Γ-point phonons with their ground state (18 atoms, 16 k-points): 62 s on 16 vCPUs (AMD EPYC).", "r²SCAN DFPT permittivity and Born charges with their ground state (18 atoms, 16 k-points, further k-points of its own for the field's response): 16 s on 16 vCPUs (AMD EPYC).", "r²SCAN+rVV10 single point with band energies, 3 runs (18 atoms, 16 k-points): from 9 s (bands at 14 k-points) to 16 s (bands at 49 k-points) on 16 vCPUs (AMD EPYC), summing to 35 s.", "Together these used 30 vCPU-minutes."]}}